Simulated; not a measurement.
{"series": "Responses to fields and strains: GaN with n Ca on cation sites and n Ti on cation sites, in a cell of 48 formula units, as a film at -2% strain", "what_changes": "the number n", "about": "These values are gathered from the members' own records, and the series may have further members that aren't given here. A pair of members is compared in the methods that have both. The methods disagree on it if two put it in opposite orders, each by more than any stated margin, and it's otherwise too close to tell if one is within that margin. Signs are counted likewise. A percentage is null where the mean size is within the margin. Agreement between methods doesn't show that they're right.", "quantities": [{"quantity": "the wurtzite phase's static permittivity along c", "methods_and_checks": ["DFT, for one domain at 0 K, from structures that the learned potential PET-MAD proposed. Each functional has its own relaxations. Against measurements, the static permittivity of stress-free cells in r²SCAN+rVV10 had errors of +0 to +1% (2 values) in GaN."], "members": [{"member": "n = 0 (Ga48N48)", "r²SCAN+rVV10": 10.3, "r²SCAN": 10.4, "PBEsol": 10.91, "LDA": 10.45}, {"member": "n = 4 (Ga40Ca4Ti4N48)", "r²SCAN+rVV10": 12.84, "r²SCAN": 12.99, "PBEsol": 13.76, "LDA": 13.18}, {"member": "n = 8 (Ga32Ca8Ti8N48)", "r²SCAN+rVV10": 13.24, "r²SCAN": 13.43, "PBEsol": 14.09, "LDA": 13.62}], "agreement": {"margin": 0.05, "all methods": {"on_each_member's_sign": {"agree": 3, "disagree": 0}, "on_each_pair's_order": {"agree": 3, "disagree": 0}}, "r²SCAN against r²SCAN+rVV10": {"on_each_member's_sign": {"agree": 3, "disagree": 0}, "on_each_pair's_order": {"agree": 3, "disagree": 0}, "mean_difference": 0.147, "mean_absolute_difference_as_percent_of_the_mean_size": 1.2, "mean_absolute_difference_in_changes_between_members_as_percent_of_their_mean_size": 3.1}, "PBEsol against r²SCAN+rVV10": {"on_each_member's_sign": {"agree": 3, "disagree": 0}, "on_each_pair's_order": {"agree": 3, "disagree": 0}, "mean_difference": 0.793, "mean_absolute_difference_as_percent_of_the_mean_size": 6.5, "mean_absolute_difference_in_changes_between_members_as_percent_of_their_mean_size": 10.5}, "LDA against r²SCAN+rVV10": {"on_each_member's_sign": {"agree": 3, "disagree": 0}, "on_each_pair's_order": {"agree": 3, "disagree": 0}, "mean_difference": 0.29, "mean_absolute_difference_as_percent_of_the_mean_size": 2.4, "mean_absolute_difference_in_changes_between_members_as_percent_of_their_mean_size": 7.8}}}, {"quantity": "the wurtzite phase's e33, in C/m²", "methods_and_checks": ["DFT, for one domain at 0 K, from structures that the learned potential PET-MAD proposed. Each functional has its own relaxations. This quantity wasn't checked against measurements in GaN."], "members": [{"member": "n = 0 (Ga48N48)", "r²SCAN+rVV10": 0.59, "r²SCAN": 0.52, "PBEsol": 0.55, "LDA": 0.62}, {"member": "n = 4 (Ga40Ca4Ti4N48)", "r²SCAN+rVV10": 0.84, "r²SCAN": 0.81, "PBEsol": 0.87, "LDA": 0.89}, {"member": "n = 8 (Ga32Ca8Ti8N48)", "r²SCAN+rVV10": 0.76, "r²SCAN": 0.66, "PBEsol": 0.73, "LDA": 0.84}], "agreement": {"margin": 0.015, "all methods": {"on_each_member's_sign": {"agree": 3, "disagree": 0}, "on_each_pair's_order": {"agree": 3, "disagree": 0}}, "r²SCAN against r²SCAN+rVV10": {"on_each_member's_sign": {"agree": 3, "disagree": 0}, "on_each_pair's_order": {"agree": 3, "disagree": 0}, "mean_difference": -0.0667, "mean_absolute_difference_as_percent_of_the_mean_size": 9.1, "mean_absolute_difference_in_changes_between_members_as_percent_of_their_mean_size": 28.0}, "PBEsol against r²SCAN+rVV10": {"on_each_member's_sign": {"agree": 3, "disagree": 0}, "on_each_pair's_order": {"agree": 3, "disagree": 0}, "mean_difference": -0.0133, "mean_absolute_difference_as_percent_of_the_mean_size": 4.6, "mean_absolute_difference_in_changes_between_members_as_percent_of_their_mean_size": 28.0}, "LDA against r²SCAN+rVV10": {"on_each_member's_sign": {"agree": 3, "disagree": 0}, "on_each_pair's_order": {"agree": 3, "disagree": 0}, "mean_difference": 0.0533, "mean_absolute_difference_as_percent_of_the_mean_size": 7.3, "mean_absolute_difference_in_changes_between_members_as_percent_of_their_mean_size": 20.0}}}, {"quantity": "the wurtzite phase's d33 with its plane clamped, in pm/V", "methods_and_checks": ["DFT, for one domain at 0 K, from structures that the learned potential PET-MAD proposed. Each functional has its own relaxations. This quantity wasn't checked against measurements in GaN."], "members": [{"member": "n = 0 (Ga48N48)", "r²SCAN+rVV10": 1.31, "r²SCAN": 1.17, "PBEsol": 1.29, "LDA": 1.35}, {"member": "n = 4 (Ga40Ca4Ti4N48)", "r²SCAN+rVV10": 2.46, "r²SCAN": 2.4, "PBEsol": 2.69, "LDA": 2.55}, {"member": "n = 8 (Ga32Ca8Ti8N48)", "r²SCAN+rVV10": 2.76, "r²SCAN": 2.41, "PBEsol": 2.78, "LDA": 3.0}], "agreement": {"margin": 0.05, "all methods": {"on_each_member's_sign": {"agree": 3, "disagree": 0}, "on_each_pair's_order": {"agree": 2, "disagree": 0, "too_close_to_tell": 1}}, "r²SCAN against r²SCAN+rVV10": {"on_each_member's_sign": {"agree": 3, "disagree": 0}, "on_each_pair's_order": {"agree": 2, "disagree": 0, "too_close_to_tell": 1}, "mean_difference": -0.183, "mean_absolute_difference_as_percent_of_the_mean_size": 8.4, "mean_absolute_difference_in_changes_between_members_as_percent_of_their_mean_size": 20.0}, "PBEsol against r²SCAN+rVV10": {"on_each_member's_sign": {"agree": 3, "disagree": 0}, "on_each_pair's_order": {"agree": 3, "disagree": 0}, "mean_difference": 0.0767, "mean_absolute_difference_as_percent_of_the_mean_size": 4.1, "mean_absolute_difference_in_changes_between_members_as_percent_of_their_mean_size": 17.2}, "LDA against r²SCAN+rVV10": {"on_each_member's_sign": {"agree": 3, "disagree": 0}, "on_each_pair's_order": {"agree": 3, "disagree": 0}, "mean_difference": 0.123, "mean_absolute_difference_as_percent_of_the_mean_size": 5.7, "mean_absolute_difference_in_changes_between_members_as_percent_of_their_mean_size": 13.8}}}, {"quantity": "the wurtzite phase's thickness coupling kt², in %", "methods_and_checks": ["DFT, for one domain at 0 K, from structures that the learned potential PET-MAD proposed. Each functional has its own relaxations. This quantity wasn't checked against measurements in GaN."], "members": [{"member": "n = 0 (Ga48N48)", "r²SCAN+rVV10": 0.8, "r²SCAN": 0.7, "PBEsol": 0.7, "LDA": 0.9}, {"member": "n = 4 (Ga40Ca4Ti4N48)", "r²SCAN+rVV10": 1.8, "r²SCAN": 1.7, "PBEsol": 1.9, "LDA": 1.9}, {"member": "n = 8 (Ga32Ca8Ti8N48)", "r²SCAN+rVV10": 1.8, "r²SCAN": 1.3, "PBEsol": 1.6, "LDA": 2.0}], "agreement": {"margin": 0.15, "all methods": {"on_each_member's_sign": {"agree": 3, "disagree": 0}, "on_each_pair's_order": {"agree": 2, "disagree": 0, "too_close_to_tell": 1}}, "r²SCAN against r²SCAN+rVV10": {"on_each_member's_sign": {"agree": 3, "disagree": 0}, "on_each_pair's_order": {"agree": 2, "disagree": 0, "too_close_to_tell": 1}, "mean_difference": -0.233, "mean_absolute_difference_as_percent_of_the_mean_size": 15.9, "mean_absolute_difference_in_changes_between_members_as_percent_of_their_mean_size": 40.0}, "PBEsol against r²SCAN+rVV10": {"on_each_member's_sign": {"agree": 3, "disagree": 0}, "on_each_pair's_order": {"agree": 2, "disagree": 0, "too_close_to_tell": 1}, "mean_difference": -0.0667, "mean_absolute_difference_as_percent_of_the_mean_size": 9.1, "mean_absolute_difference_in_changes_between_members_as_percent_of_their_mean_size": 30.0}, "LDA against r²SCAN+rVV10": {"on_each_member's_sign": {"agree": 3, "disagree": 0}, "on_each_pair's_order": {"agree": 2, "disagree": 0, "too_close_to_tell": 1}, "mean_difference": 0.133, "mean_absolute_difference_as_percent_of_the_mean_size": 9.1, "mean_absolute_difference_in_changes_between_members_as_percent_of_their_mean_size": 10.0}}}, {"quantity": "the wurtzite phase's C33, in GPa", "methods_and_checks": ["DFT, for one domain at 0 K, from structures that the learned potential PET-MAD proposed. Each functional has its own relaxations. Against measurements, the stiffness of stress-free cells in r²SCAN+rVV10 had errors of −2 to +5% (5 values) in GaN."], "members": [{"member": "n = 0 (Ga48N48)", "r²SCAN+rVV10": 449.0, "r²SCAN": 443.0, "PBEsol": 425.0, "LDA": 455.0}, {"member": "n = 4 (Ga40Ca4Ti4N48)", "r²SCAN+rVV10": 343.0, "r²SCAN": 338.0, "PBEsol": 322.0, "LDA": 347.0}, {"member": "n = 8 (Ga32Ca8Ti8N48)", "r²SCAN+rVV10": 277.0, "r²SCAN": 274.0, "PBEsol": 263.0, "LDA": 280.0}], "agreement": {"margin": 1.5, "all methods": {"on_each_member's_sign": {"agree": 3, "disagree": 0}, "on_each_pair's_order": {"agree": 3, "disagree": 0}}, "r²SCAN against r²SCAN+rVV10": {"on_each_member's_sign": {"agree": 3, "disagree": 0}, "on_each_pair's_order": {"agree": 3, "disagree": 0}, "mean_difference": -4.67, "mean_absolute_difference_as_percent_of_the_mean_size": 1.3, "mean_absolute_difference_in_changes_between_members_as_percent_of_their_mean_size": 1.7}, "PBEsol against r²SCAN+rVV10": {"on_each_member's_sign": {"agree": 3, "disagree": 0}, "on_each_pair's_order": {"agree": 3, "disagree": 0}, "mean_difference": -19.7, "mean_absolute_difference_as_percent_of_the_mean_size": 5.5, "mean_absolute_difference_in_changes_between_members_as_percent_of_their_mean_size": 5.8}, "LDA against r²SCAN+rVV10": {"on_each_member's_sign": {"agree": 3, "disagree": 0}, "on_each_pair's_order": {"agree": 3, "disagree": 0}, "mean_difference": 4.33, "mean_absolute_difference_as_percent_of_the_mean_size": 1.2, "mean_absolute_difference_in_changes_between_members_as_percent_of_their_mean_size": 1.7}}}]}